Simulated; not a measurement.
{"title": "Be dissolved in ε-TaN", "series": ["Be in conducting nitrides, between the sites", "Be in conducting nitrides, on a metal's site", "Be in conducting nitrides, on a non-metal's site", "Guests in ε-TaN, between the sites", "Guests in ε-TaN, on the N site", "Guests in ε-TaN, on the Ta site"], "method": "Plane-wave PAW DFT in our DFT code, in a neutral periodic cell of the ideal crystal, of fixed size, at 0 K, with no zero-point energy or spin–orbit coupling. The learned potentials PET-MAD-S 1.6 and PET-OMat-S 1.0 proposed starting structures, and give none of the values. r²SCAN relaxed them with quicker settings: a 2×2×2 k-mesh, a smearing of 0.2 eV, coarser grids, larger cores for a host's late metals, and plane waves that fade out around 390 eV. r²SCAN's energies are single points at those structures, on a 5×4×4 mesh (interpolated from a coarser one) with that cutoff at 510 eV and a search for lower electronic and magnetic states, and are extrapolated from a smearing of 0.1 eV to none. PBEsol, RPBE and optB86b-vdW gave single points on the coarse mesh, with spin only where r²SCAN has moments and with those structures stretched to each one's own lattice, and take r²SCAN's correction for the mesh. Tantalum has 13 valence electrons.", "definitions": "A solution energy is that of putting one guest atom in the crystal, and is positive where that costs energy. The guest comes from hexagonal close-packed Be. A removed host atom goes to a reservoir at either of two limits. Each is where the host meets that pure element (body-centred cubic Ta; N₂ gas) or, if that comes first, where the other element's vacancies cost nothing. Each method has its own limits, which are named as in r²SCAN. These are outer bounds, which ignore antisites, the host's other compounds and any that the guest would form. A relaxation volume is by how much the defect would swell the crystal at a fixed shape (which the bulk modulus also assumes), from the cell's pressure. The strain energy is roughly what that swelling would take off the solution energy, and hasn't been taken off. A route's highest saddle includes the making of any vacancy, and so is its activation energy in equilibrium, along its easiest direction. Routes and sites that aren't listed aren't compared, and may be lower.", "known_errors": "These solution energies haven't been checked against measurements. Interstitials' barriers in compounds haven't been checked against measurements. In compounds, activation energies were on average 51% off the measured ones, and 9 of 10 were too high. That misses our mark for the values. In tests, a final mesh 1.6 times as dense moved 9 solution energies by 0.03 eV on average (0.9% of their size, and 0.06 eV at most). Cells of twice the size moved 15 solution energies by 0.05 eV on average (1.4% of their size, and 0.19 eV at most). VASP in our DFT code's place moved 9 solution energies by 0.01 eV on average (0.3% of their size, and 0.03 eV at most).", "doubts": ["Some of these results are doubtful; see the notes after them."], "host": {"name": "ε-TaN", "structure": "the hexagonal ε phase", "space_group": "P-62m (189)", "r²SCAN lattice constants, Å": [5.201, 5.201, 2.909], "r²SCAN bulk modulus, GPa": 324, "supercell": "270 sites, at least 14.55 Å from their images", "formation energy, eV per atom": {"r²SCAN": -1.35, "PBEsol": -1.34, "RPBE": -0.98, "optB86b-vdW": -1.34}, "r²SCAN mean Bader charges, e": {"Ta": 1.72, "N": -1.72}, "r²SCAN chemical potentials, in eV from the pure elements'": {"Ta-rich": {"Ta": 0.0, "N": -2.7}, "N-rich": {"Ta": -2.7, "N": 0.0}}}, "sites": {"on the Ta site": {"solution energy, eV": {"against pure Ta": {"r²SCAN": 2.15, "PBEsol": 2.17, "RPBE": 1.79, "optB86b-vdW": 2.06}, "Ta-rich": {"r²SCAN": 2.15, "PBEsol": 2.17, "RPBE": 1.79, "optB86b-vdW": 2.06}, "N-rich": {"r²SCAN": -0.55, "PBEsol": -0.52, "RPBE": -0.18, "optB86b-vdW": -0.62}}, "agreement": "r²SCAN, PBEsol, RPBE and optB86b-vdW put its value against pure Ta from 1.79 to 2.17 eV, a spread of 18% of r²SCAN's value.", "in r²SCAN": {"guest's nearest atoms' distances, Å": {"N": [1.76, 1.76, 2.2, 2.2]}, "guest's moment, μB": 0.0, "relaxation volume, Å³": -3.5, "those distances in the perfect crystal, Å": {"N": [2.16, 2.16, 2.16, 2.16, 2.16, 2.16]}, "guest's distance from the site, Å": 0.79, "largest move of a host atom, Å": 0.08, "strain energy of the fixed cell, eV": 0.0, "atoms around the guest (x y z from it, Å)": "N 0.87 0.64 1.40; N 0.87 0.64 -1.40; N -1.23 -1.12 1.45; N -1.23 -1.12 -1.45; Ta -0.69 -2.56 0.00; Ta 1.92 -1.12 -1.45; Ta 1.92 -1.12 1.45; Ta 1.90 1.89 0.00; N -1.75 1.64 1.49; N -1.75 1.64 -1.49; Ta -0.71 0.39 2.83; Ta -0.71 0.39 -2.83; N 0.90 -2.89 1.46; N 0.90 -2.89 -1.46", "each Wyckoff site's energy over the lowest, with the quicker settings, eV": [["1a", 0.15], ["2d", 0.0]]}}, "on the N site": {"solution energy, eV": {"against pure N": {"r²SCAN": 5.27, "PBEsol": 5.24, "RPBE": 4.37, "optB86b-vdW": 5.17}, "Ta-rich": {"r²SCAN": 2.57, "PBEsol": 2.56, "RPBE": 2.4, "optB86b-vdW": 2.48}, "N-rich": {"r²SCAN": 5.27, "PBEsol": 5.24, "RPBE": 4.37, "optB86b-vdW": 5.17}}, "agreement": "r²SCAN, PBEsol, RPBE and optB86b-vdW put its value against pure N from 4.37 to 5.27 eV, a spread of 17% of r²SCAN's value.", "in r²SCAN": {"guest's nearest atoms' distances, Å": {"Ta": [2.19, 2.2, 2.2, 2.2, 2.2], "N": [2.79, 2.79, 2.84, 2.85]}, "guest's Bader charge, e": 0.94, "guest's Bader volume, Å³": 3.6, "guest's moment, μB": 0.0, "relaxation volume, Å³": 5.2, "those distances in the perfect crystal, Å": {"Ta": [2.04, 2.16, 2.16, 2.16, 2.16]}, "guest's distance from the site, Å": 0.04, "largest move of a host atom, Å": 0.11, "strain energy of the fixed cell, eV": 0.01, "atoms around the guest (x y z from it, Å)": "Ta 1.09 -1.90 0.00; Ta -1.62 -0.33 1.46; Ta 1.09 1.24 -1.46; Ta -1.62 -0.33 -1.46; Ta 1.09 1.24 1.46; N 0.53 2.74 0.00; N -2.64 0.91 0.00; N 2.68 0.96 0.00; N -2.18 -1.84 0.00; N 0.01 -0.01 2.94; N 0.01 -0.01 -2.94; Ta -1.51 2.62 0.00"}}, "added, as an interstitial": {"solution energy, eV": {"r²SCAN": 4.89, "PBEsol": 4.78, "RPBE": 4.64, "optB86b-vdW": 4.66}, "agreement": "r²SCAN, PBEsol, RPBE and optB86b-vdW put it from 4.64 to 4.89 eV, a spread of 5% of r²SCAN's value.", "in r²SCAN": {"form": "The guest lies off the sites, 1.65 Å from the nearest.", "guest's nearest atoms' distances, Å": {"N": [1.6, 1.6]}, "guest's Bader charge, e": 1.01, "guest's Bader volume, Å³": 3.8, "guest's moment, μB": 0.0, "relaxation volume, Å³": 8.6, "atoms around the guest (x y z from it, Å)": "N -0.32 0.66 -1.42; N -0.32 0.66 1.42; Ta 0.77 -1.19 -1.60; Ta 0.77 -1.19 1.60; Ta -2.13 0.50 0.00; Ta 0.74 2.11 0.00; N -2.49 -1.06 -1.46; N -2.49 -1.06 1.46; N 2.28 1.68 -1.46; N 2.28 1.68 1.46; Ta -1.92 -2.54 0.00; N -0.33 -2.87 -1.47; N -0.33 -2.87 1.47; N 2.77 -1.08 -1.47; N 2.77 -1.08 1.47; Ta 3.29 0.45 0.00", "strain energy of the fixed cell, eV": 0.02}}}, "compared": {"Ta-rich": {"lowest of these sites": {"r²SCAN": "Ta site", "PBEsol": "Ta site", "RPBE": "Ta site", "optB86b-vdW": "Ta site"}, "each route's highest saddle over the guest on its lowest site, eV": {"as an interstitial": {"r²SCAN": 3.8, "PBEsol": 3.54, "RPBE": 3.8, "optB86b-vdW": 3.53}, "by Ta vacancies": {"r²SCAN": 6.71, "PBEsol": 6.82, "RPBE": 5.66, "optB86b-vdW": 6.62}}, "lowest of these routes": {"r²SCAN": "as an interstitial", "PBEsol": "as an interstitial", "RPBE": "as an interstitial", "optB86b-vdW": "as an interstitial"}}, "N-rich": {"lowest of these sites": {"r²SCAN": "Ta site", "PBEsol": "Ta site", "RPBE": "Ta site", "optB86b-vdW": "Ta site"}, "each route's highest saddle over the guest on its lowest site, or in a pair with a vacancy where that lies lower, eV": {"as an interstitial": {"r²SCAN": 6.85, "PBEsol": 6.23, "RPBE": 5.97, "optB86b-vdW": 6.44}, "by Ta vacancies": {"r²SCAN": 4.36, "PBEsol": 4.14, "RPBE": 3.9, "optB86b-vdW": 4.17}}, "such a pair's depth under the lowest site, with its vacancy paid for and with no clusters, eV": {"on Ta sites": {"r²SCAN": 0.35, "PBEsol": -0.03, "RPBE": 0.21, "optB86b-vdW": 0.23}}, "lowest of these routes": {"r²SCAN": "by Ta vacancies", "PBEsol": "by Ta vacancies", "RPBE": "by Ta vacancies", "optB86b-vdW": "by Ta vacancies"}}}, "notes_on_the_results": {"doubts": ["The route as an interstitial has doubts, which its own record lists.", "The route by Ta vacancies has doubts, which its own record lists."]}, "run_times": ["r²SCAN relaxation of the perfect supercell, in our DFT code (270 atoms): 568 s on 16 vCPUs (AMD EPYC).", "r²SCAN single points at the full cutoff, on the fine mesh with a search for lower electronic states, and on the coarse mesh, in our DFT code (270 atoms): 63 s on one H200.", "single points in PBEsol, RPBE, optB86b-vdW, in our DFT code (270 atoms): 1,193 s on 8 vCPUs (AMD EPYC).", "relaxations of a reference crystal or molecule in each functional, in our DFT code, 8 runs (1 to 6 atoms): 5 to 84 s each on 8 vCPUs (AMD EPYC, Intel Xeon).", "a search for single sites' forms with the learned potential PET-OMat-S 1.0, which only proposes structures, 2 runs (270 atoms): 287 to 629 s each on 4 vCPUs (AMD EPYC).", "r²SCAN relaxations of one site, in our DFT code, 2 runs (270 atoms): 842 to 1,319 s each on 8 vCPUs (Intel Xeon 6975P-C).", "r²SCAN single points at the full cutoff, on the fine mesh with a search for lower electronic states, and on the coarse mesh, in our DFT code, 5 runs (270 to 271 atoms): 56 to 137 s each on one H100.", "single points in PBEsol, RPBE, optB86b-vdW, in our DFT code, 3 runs (270 to 271 atoms): 25 to 55 s each on one H100.", "a search for forms and paths with the learned potential PET-OMat-S 1.0, which only proposes structures (271 atoms): 4,553 s on 8 vCPUs (AMD EPYC).", "a stretch of the search for the lowest path, which is many r²SCAN relaxations and elastic bands, in our DFT code (271 atoms): 464 s on one H100."]}